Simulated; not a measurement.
{"conductor": "RuAl (CsCl type)", "boundary": "Σ7 (321)[-111] symmetric tilt boundary", "disorientation_deg": 38.2, "guest": "C as an interstitial", "series": ["The resistance that guests add to the Σ7 (321)[-111] symmetric tilt boundary of RuAl (CsCl type)", "The resistance that C adds to conductors' grain boundaries"], "method": "Landauer transmission at zero bias between two semi-infinite perfect crystals, from plane-wave PAW DFT in our DFT code, in r²SCAN, PBEsol and LAK (the meta-GGA of Lebeda, Aschebrock and Kümmel), all on one structure. The junction's potential comes from a slab of 123 atoms, with about 15 Å or more of each crystal, k-points that span 38 Å or more, a Gaussian smearing of 0.1 eV and no search for lower electronic states. Each crystal's potential comes from a bulk run of its own. The plane waves fade out smoothly around 450 eV in r²SCAN, 390 eV in PBEsol and 570 eV in LAK. The conductance per area, G, is averaged over the electrons' energies at 300 K, with the atoms at rest, and is summed over 530 inequivalent k-points in r²SCAN, which the program refined. With G₁ and G₂ the perfect crystals' ballistic conductances, the specific resistance is 1/G − (1/G₁ + 1/G₂)/2, a formula that takes the arriving electrons' directions to be randomised. 1 fΩ m² is 10⁻¹⁵ Ω m². Those sizes and methods are of the cell with 3.0 guests per nm². The clean boundary has the same cutoffs, in its own repeat.", "structure_found_by": "The clean boundary is flat, ordered and at 0 K. 764 trials on interatomic potentials, ranked by the learned potential PET-MAD, proposed its forms, at the crystal's own composition. r²SCAN relaxed the best in a periodic bicrystal, whose boundaries are about 12 Å apart, and this is the lowest that ended soundly, or the simplest that ties with it. It was then set between two perfect crystals at r²SCAN's lattice, which were held at the offset of that bicrystal's grains, and r²SCAN relaxed the 19 Å between them again, in a slab with about 7 Å or more of each. At 1.0 guests per nm², a learned potential proposed the guest's sites, r²SCAN relaxed 6 of them, and the lowest sound one was taken. Each denser cell starts from that site in a smaller repeat, with no new search, so it needn't be the lowest form at its coverage, and whether it would form wasn't calculated. Every cell was relaxed as a bicrystal with guests at one of its two boundaries, whose grains could part and slide, and then between perfect crystals as the clean one was. The guests are an ordered array, and not a random one. The dilute guest had no moment over 0.1 μB, so no cell has spin.", "tests": "On 15 ordered grain boundaries in 11 conductors, 25 Å of each crystal in the slab changed the resistance by at most 0.5%. Relaxing a region about 10 Å thicker around each of those boundaries changed its resistance by at most 2%. As a second code, SIESTA with TBtrans repeated 200 of our smaller ordered boundaries in PBEsol, on the same structures and by the same formula. Of those, 95 had a guest, and 183 were drawn at random. It gave no result on 2 more. Our DFT code's whole resistance differed from SIESTA's by a median 1.3%, and by at most 20%. In seven null tests, in which the guest was the host's own atom in a shaken supercell, the resistance came within 1.5% of the clean boundary's, and our margin for a real change is twice that. Without the refined run, what the guests add in the main method moved by a median 0.2% of the clean boundary's resistance, and by at most 3%, in 51 cells of 19 cases. A null test at copper's coherent twin was then 3.6% off, so without that run the margin is 7% at a boundary that reflects under a tenth.", "lab_check": "We found no usable measurement of what a known amount of an impurity adds to a boundary's resistance. On elemental metals' clean boundaries this method missed its lab check, as in earlier studies, since real polycrystals resisted up to several times as much.", "the_dilute_site": {"about": "In r²SCAN, PBEsol and RPBE, on r²SCAN's structures, scaled to each method's lattice, at a fixed length and at 0 K. A negative energy favours the boundary over the guest's lowest such site in the bulk. In 20 tests, twice the area moved such an energy by about 0.04 eV on average (3 to 6% of the mean size), and by 0.2 eV at most. The lab check above isn't of these energies.", "sort": "an added atom", "distance_from_the_boundary's_plane_A": 0.1, "segregation_energy_eV": {"r²SCAN": -1.19, "PBEsol": -1.22, "RPBE": -1.15}}, "by_coverage": [{"guests_per_nm2": 1.0, "guests'_spacing_along_their_rows_and_between_those_A": [9.4, 10.6], "doubts": ["Some of these results are doubtful; see the notes after them."], "results": {"r²SCAN": {"specific_resistance_fOhm_m2": 1.02, "conductance_per_fOhm_m2": 0.57, "perfect_crystal's_ballistic_conductance_per_fOhm_m2": 1.37, "percent_of_channels_reflected": 58.3, "program's_estimate_of_the_k_sum's_error_in_the_conductance_percent": 0.8}, "PBEsol": {"specific_resistance_fOhm_m2": 1.0, "conductance_per_fOhm_m2": 0.5759, "perfect_crystal's_ballistic_conductance_per_fOhm_m2": 1.37, "percent_of_channels_reflected": 57.9, "program's_estimate_of_the_k_sum's_error_in_the_conductance_percent": 0.8}, "LAK": {"specific_resistance_fOhm_m2": 1.05, "conductance_per_fOhm_m2": 0.5623, "perfect_crystal's_ballistic_conductance_per_fOhm_m2": 1.36, "percent_of_channels_reflected": 58.8, "program's_estimate_of_the_k_sum's_error_in_the_conductance_percent": 0.7}}, "clean_boundary's_specific_resistance_fOhm_m2": {"r²SCAN": 1.12, "PBEsol": 1.07, "LAK": 1.18}, "added_resistance_fOhm_m2": {"r²SCAN": -0.1, "PBEsol": -0.06, "LAK": -0.13}, "added_as_percent_of_the_clean": {"r²SCAN": -9, "PBEsol": -6, "LAK": -11}, "agreement": "All 3 methods with a value have it lower the resistance, by 6% to 11%.", "in_r²SCAN": {"guest's_neighbours_within_1.25_times_its_shortest_bonds_A": {"Ru": [1.97, 1.97, 1.99, 1.99], "Al": [2.06, 2.07]}, "widening_over_the_clean_boundary_A": 0.06, "grains'_slide_from_the_start_A": 0.09, "largest_change_in_a_distance_under_3.5_A_from_the_start_A": 0.06, "guest's_Bader_charge_e": -1.44}, "notes_on_the_results": {"doubts": ["In r²SCAN and PBEsol and LAK this cell or the clean one lacks the second, refined self-consistent run, so their difference is less sure."]}}, {"guests_per_nm2": 3.0, "guests'_spacing_along_their_rows_and_between_those_A": [5.2, 6.5], "doubts": ["Some of these results are doubtful; see the notes after them."], "results": {"r²SCAN": {"specific_resistance_fOhm_m2": 1.11, "conductance_per_fOhm_m2": 0.5434, "perfect_crystal's_ballistic_conductance_per_fOhm_m2": 1.37, "percent_of_channels_reflected": 60.3, "program's_estimate_of_the_k_sum's_error_in_the_conductance_percent": 0.7}, "PBEsol": {"specific_resistance_fOhm_m2": 1.11, "conductance_per_fOhm_m2": 0.5443, "perfect_crystal's_ballistic_conductance_per_fOhm_m2": 1.37, "percent_of_channels_reflected": 60.2, "program's_estimate_of_the_k_sum's_error_in_the_conductance_percent": 0.7}, "LAK": {"specific_resistance_fOhm_m2": 1.12, "conductance_per_fOhm_m2": 0.5393, "perfect_crystal's_ballistic_conductance_per_fOhm_m2": 1.36, "percent_of_channels_reflected": 60.4, "program's_estimate_of_the_k_sum's_error_in_the_conductance_percent": 0.7}}, "clean_boundary's_specific_resistance_fOhm_m2": {"r²SCAN": 1.12, "PBEsol": 1.07, "LAK": 1.18}, "added_resistance_fOhm_m2": {"r²SCAN": -0.01, "PBEsol": 0.04, "LAK": -0.06}, "added_as_percent_of_the_clean": {"r²SCAN": -1, "PBEsol": 4, "LAK": -5}, "agreement": "The methods disagree on the sign.", "in_r²SCAN": {"guest's_neighbours_within_1.25_times_its_shortest_bonds_A": {"Ru": [1.97, 1.97, 1.99, 2.0], "Al": [2.06, 2.07]}, "widening_over_the_clean_boundary_A": 0.22, "grains'_slide_from_the_start_A": 0.11, "largest_change_in_a_distance_under_3.5_A_from_the_start_A": 0.22, "guest's_Bader_charge_e": -1.44}, "notes_on_the_results": {"doubts": ["The methods differ by more than twofold on what the guest adds, so its size is unsettled.", "In r²SCAN and PBEsol and LAK this cell or the clean one lacks the second, refined self-consistent run, so their difference is less sure."]}}], "the_boundary": {"about": "In r²SCAN, for the clean boundary in the periodic bicrystal. A bond joins unlike atoms within 3.23 Å. An atom is disturbed if its neighbours lie, as a root mean square, over a tenth of the shortest bond from their places in either grain.", "lattice_constants_A": [2.983, 2.983, 2.983], "energy_J_m2": 1.542, "excess_volume_A3_per_A2": 0.24, "repeat's_area_A2": 33.3, "the_boundary's_plane_is": "no mirror or glide plane", "disturbed_atoms_per_nm2": 36.0, "net_bonds_missing_per_nm2": 9.0, "shortest_distances_A": {"bicrystal": {"Al–Al": 2.7, "Al–Ru": 2.43, "Ru–Ru": 2.59}, "bulk": {"Al–Al": 2.98, "Al–Ru": 2.58, "Ru–Ru": 2.98}}}, "structure_at_3.0_guests_per_nm2": {"guest's_place_among_the_atoms_between_counted_from_0": 22, "repeat_in_the_plane_A": [[5.1668, 0.0, 0.0], [1.7223, 6.4441, 0.0]], "lower_crystal": {"fills_the_heights_below_A": 3.225, "vectors_A": [[-5.1668, 0.0, 0.0], [-1.7223, -6.4441, 0.0], [1.7223, 2.3015, 0.7972]], "atoms_A": [["Ru", 1.77, 6.343, 6.015], ["Al", 2.631, 6.803, 8.407]]}, "atoms_between_A": [["Al", 6.069, 5.883, 3.618], ["Ru", 3.49, 5.883, 3.62], ["Al", 0.915, 1.746, 4.427], ["Ru", 3.497, 1.743, 4.428], ["Al", 2.62, 4.038, 5.216], ["Ru", 5.205, 4.043, 5.214], ["Al", 4.337, 6.35, 6.007], ["Ru", 1.754, 6.346, 5.999], ["Ru", 1.763, 2.206, 6.823], ["Al", 4.361, 2.203, 6.844], ["Ru", 3.492, 4.496, 7.592], ["Al", 6.077, 4.507, 7.605], ["Al", 0.893, 0.337, 8.37], ["Ru", 3.475, 0.357, 8.388], ["Al", 2.699, 2.684, 9.197], ["Ru", 5.268, 2.687, 9.273], ["Al", 4.316, 4.932, 9.947], ["Ru", 1.767, 4.907, 10.036], ["Al", 4.462, 0.818, 10.629], ["Ru", 1.805, 0.914, 10.788], ["Al", 0.857, 3.098, 11.932], ["Ru", 3.449, 3.037, 12.03], ["C", 3.156, 1.079, 12.214], ["Ru", 5.112, 5.533, 12.25], ["Al", 2.551, 5.516, 12.253], ["Ru", 1.787, 1.031, 13.623], ["Al", 4.453, 0.913, 13.803], ["Ru", 1.72, 4.976, 14.465], ["Al", 4.265, 5.051, 14.534], ["Ru", 5.309, 2.803, 15.15], ["Al", 2.732, 2.759, 15.276], ["Ru", 3.488, 0.452, 16.054], ["Al", 0.9, 0.432, 16.071], ["Ru", 3.493, 4.591, 16.868], ["Al", 6.073, 4.602, 16.884], ["Al", 4.369, 2.299, 17.6], ["Ru", 1.765, 2.293, 17.627], ["Al", 4.344, 6.446, 18.443], ["Ru", 1.759, 6.444, 18.454], ["Al", 2.611, 4.13, 19.24], ["Ru", 5.195, 4.136, 19.245], ["Al", 0.912, 1.84, 20.026], ["Ru", 3.491, 1.838, 20.021], ["Al", 6.066, 5.978, 20.834], ["Ru", 3.484, 5.975, 20.831], ["Al", 4.347, 3.672, 21.629], ["Ru", 1.767, 3.672, 21.63]], "upper_crystal": {"fills_the_heights_above_A": 22.024, "vectors_A": [[5.1668, 0.0, 0.0], [1.7223, 6.4441, 0.0], [-1.7223, -2.3015, 0.7972]], "atoms_A": [["Ru", 5.216, -0.011, 18.437], ["Al", 4.354, -0.471, 20.829]]}}, "run_times": ["r²SCAN relaxation between two leads, in our DFT code (82 atoms): 14 s on one H200.", "r²SCAN relaxation of a bicrystal and its third vector, in our DFT code, 2 runs (180 to 181 atoms): 147 to 426 s each on 32 vCPUs (AMD EPYC, Intel Xeon).", "r²SCAN relaxation between two leads, in our DFT code, 2 runs (83 to 247 atoms): 195 to 594 s each on 32 vCPUs (Intel Xeon).", "r²SCAN transmission in our DFT code (367 atoms): 509 s on one H100.", "PBEsol transmission in our DFT code (367 atoms): 416 s on one H100.", "LAK transmission in our DFT code (367 atoms): 532 s on one H100.", "r²SCAN transmission in our DFT code, 2 runs (122 to 123 atoms): 1,104 to 1,322 s each on 32 vCPUs (Intel Xeon).", "PBEsol transmission in our DFT code, 2 runs (122 to 123 atoms): 1,367 to 1,377 s each on 32 vCPUs (AMD EPYC 9755).", "LAK transmission in our DFT code, 2 runs (122 to 123 atoms): 1,176 to 1,621 s each on 32 vCPUs (Intel Xeon).", "r²SCAN relaxation of a bicrystal and its third vector, in our DFT code, 2 runs (60 to 61 atoms): 48 to 143 s each on 16 vCPUs (AMD EPYC 9755, AMD EPYC 9R45)."]}